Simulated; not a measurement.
{"formula": "BaPtAgSb2", "space_group": "P4/nmm", "property": "optical response and colour of a metal", "method": {"name": "r²SCAN+rVV10", "program": "dft", "known_error": "In our tests on 21 metals, its reflectance near 633 nm missed the measured one by 4 percentage points in the median, but by 19 to 28 in copper, TiN and AuAl₂, and in an earlier test by 38 in VN."}, "notes": ["The spectrum is that of independent particles, without local fields or spin–orbit coupling. The free electrons' damping isn't calculated, but taken as 0.1 eV. The transitions between bands are smeared by 0.1 eV, and their lifetimes, which would smooth peaks and dips, are left out.", "A reflectance is a flat surface's at normal incidence, and the colour is that of its mirror reflection in daylight. They and ε are means over polarisations. The film is free-standing and has that mean ε, and the sunlight is AM1.5G. The sphere is far smaller than the wavelength, and a value for a range is a mean over photon energy. The dip is the lowest clear local minimum from 390 to 750 nm, and its place is only rough.", "r²SCAN+rVV10 puts the filled d bands of Ag too high, so any transitions from them begin too low, in a true metal by some tenths of an eV.", "The lowest plasmon is taken as the first energy at which ε₁ rises through zero with an ε₂ under 2, or under 5 if that zero is sharp. The strongest peak of energy loss can lie far higher. Over 8 eV ε₁ often grazes zero, so the plasmon can be many eV wide, and another zero could have counted. Its energy hasn't been tested against measurement."], "structure": {"origin_choice": 2, "cell": {"a": 4.799, "c": 10.951}, "sites": [["Ba", "2c", 0.25, 0.25, 0.2528], ["Pt", "2c", 0.25, 0.25, 0.6127], ["Ag", "2a", 0.75, 0.25, 0], ["Sb", "2b", 0.75, 0.25, 0.5], ["Sb", "2c", 0.25, 0.25, 0.8568]], "relaxed_in": "r²SCAN+rVV10", "starting_structure": "a calculated one from the Open Quantum Materials Database"}, "values": {"unscreened_plasma_energy_of_free_electrons_eV": 3.87, "least_unscreened_plasma_energy_over_polarisations_eV": 2.68, "polarisation_of_plasmon_and_onset": "across c", "lowest_plasmon_eV": 11.97, "interband_onset_eV": null, "reflectance_percent": {"450 nm": 40, "550 nm": 34, "633 nm": 35, "650 nm": 38}, "permittivity_at_633_nm": {"ε1": 1.3, "ε2": 7.6}, "dip_in_reflectance": {"wavelength_nm": 590, "reflectance_percent": 32}, "interband_ε2": {"0.5 eV": 40, "0.75 eV": 30, "1 eV": 28, "1.25 eV": 16, "1.5 eV": 12, "2 eV": 7.4, "3 eV": 11, "5 eV": 7.1}, "colour_CIELAB": {"L*": 66, "a*": -1, "b*": -7, "C*": 7}, "sunlight_absorbed_by_an_opaque_piece_percent": 49, "daylight_through_a_10_nm_film_percent": 43, "width_of_hyperbolic_range_eV": 0.0, "absorption_of_a_small_sphere_in_water_um2_per_um3": {"400 to 700 nm": 18, "700 to 1350 nm": 9.5}, "mean_interband_ε2_from_800_to_2500_nm": 23}, "ground_state": {"method": "r²SCAN+rVV10", "program": "dft", "energy_above_hull_meV_per_atom": 0, "magnetic_order": "none"}, "notes_on_the_results": {"notes": ["The free electrons' plasma energy is 3.87 eV (4.3 across c and 2.7 along c). The plasmon is given for light polarised across c, where the crystal conducts best. That polarisation's ε₁ first rises through zero at 1.85 eV, but with an ε₂ of 7.8 that is too damped to count as a plasmon. The lowest zero that is sharp, or has little loss, is the plasmon at 11.97 eV.", "Up to 8 eV, the mean ε₂ of the transitions between bands has a local peak of 12 at 2.6 eV. For light polarised across c, the ε₂ of the transitions between bands is already over 1 at 0.3 eV, the lowest energy that is looked at, so no onset is given. A clear window, in which it stays under 1 just above the plasmon, is looked for only where the plasmon lies under 5 eV.", "At 633 nm, by axis, ε is 2.0 + 7.9i across c and −0.14 + 7.1i along c. Depending on the polarisation, it reflects 34% across c and 37% along c, a contrast of 3 points.", "Between 0.5 and 5 eV, a small sphere of it in water absorbs with its most prominent peak at 1.88 eV, where its cross-section for each volume is 21 μm² per μm³ and ε is −2.1 + 8.8i for the polarisation that absorbs most. By 5 eV that cross-section has risen further, to 57. The sphere's plasmon needs ε₁ near −3.5 and a small ε₂.", "From 5.07 eV to 5.68 eV, ε₁ is negative for one polarisation and positive for another, and that is the widest of several such stretches. But to count as hyperbolic it has to be larger in size than ε₂ in both, and no such range is 0.05 eV wide. Within that stretch it comes nearest at 5.53 eV, where ε is 0.43 + 7.4i across c and −0.37 + 6.3i along c.", "The remaining notes are on the crystal's structure and ground state.", "The crystal's relaxation began in space group P2_1/m with 10 atoms in the primitive cell, and ended within 0.03 Å of the higher symmetry of space group P4/nmm."]}, "run_times": {"this_property": ["r²SCAN+rVV10 single point with independent-particle optics (10 atoms, 252 k-points, 126-point k-mesh for the optics, 168 bands, k·p interpolation between the k-points): 54 s on 16 vCPUs (AMD EPYC)."]}}